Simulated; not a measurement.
{"series": "Ions by the loss of NH2 from BCl₃₋ₙ(NH2)ₙ, in the gas", "what_changes": "the number of Cl ligands that NH2 replaces, n", "about": "These values are gathered from the members' own records, and the series may have further members that aren't given here. A pair of members is compared in the methods that have both. The methods disagree on it if two put it in opposite orders, each by more than any stated margin, and it's otherwise too close to tell if one is within that margin. Signs are counted likewise. A percentage is null where the mean size is within the margin. Agreement between methods doesn't show that they're right.", "quantities": [{"quantity": "the threshold at 0 K of dissociative attachment, with the electron on what is lost, in eV", "methods_and_checks": ["A threshold is the least energy that an electron has to bring for the parts at rest, with no barrier or resonance calculated, and a negative one means that the step gives out energy. Single points in PySCF, in a triple-zeta basis with diffuse functions (quadruple zeta for CCSD(T)), on ωB97X-D3(BJ) structures, with a shared spin–orbit shift and, unless the value is vertical, zero-point energy. A member may never have been made. Each ion has the lowest form that any start reached. Other isomers weren't searched for, and may lie lower. Thresholds of attachment aren't checked against measurements."], "members": [{"member": "e⁻ + BCl2(NH2) → BCl2 + NH2⁻", "ωB97M-V": 5.2, "PBE0-D3(BJ)": 5.11, "r²SCAN-D4": 4.92, "B2GP-PLYP-D3(BJ)": 5.08, "CCSD(T)": 5.03}, {"member": "e⁻ + BCl(NH2)2 → BCl(NH2) + NH2⁻", "ωB97M-V": 4.92, "PBE0-D3(BJ)": 4.82, "r²SCAN-D4": 4.64, "B2GP-PLYP-D3(BJ)": 4.8, "CCSD(T)": 4.75}, {"member": "e⁻ + B(NH2)3 → B(NH2)2 + NH2⁻", "ωB97M-V": 4.75, "PBE0-D3(BJ)": 4.65, "r²SCAN-D4": 4.48, "B2GP-PLYP-D3(BJ)": 4.64, "CCSD(T)": 4.61}], "agreement": {"margin": 0.05, "all methods": {"on_each_member's_sign": {"agree": 3, "disagree": 0}, "on_each_pair's_order": {"agree": 3, "disagree": 0}}, "PBE0-D3(BJ) against ωB97M-V": {"on_each_member's_sign": {"agree": 3, "disagree": 0}, "on_each_pair's_order": {"agree": 3, "disagree": 0}, "mean_difference": -0.0967, "mean_absolute_difference_as_percent_of_the_mean_size": 2.0, "mean_absolute_difference_in_changes_between_members_as_percent_of_their_mean_size": 2.2}, "r²SCAN-D4 against ωB97M-V": {"on_each_member's_sign": {"agree": 3, "disagree": 0}, "on_each_pair's_order": {"agree": 3, "disagree": 0}, "mean_difference": -0.277, "mean_absolute_difference_as_percent_of_the_mean_size": 5.6, "mean_absolute_difference_in_changes_between_members_as_percent_of_their_mean_size": 2.2}, "B2GP-PLYP-D3(BJ) against ωB97M-V": {"on_each_member's_sign": {"agree": 3, "disagree": 0}, "on_each_pair's_order": {"agree": 3, "disagree": 0}, "mean_difference": -0.117, "mean_absolute_difference_as_percent_of_the_mean_size": 2.4, "mean_absolute_difference_in_changes_between_members_as_percent_of_their_mean_size": 2.2}, "CCSD(T) against ωB97M-V": {"on_each_member's_sign": {"agree": 3, "disagree": 0}, "on_each_pair's_order": {"agree": 3, "disagree": 0}, "mean_difference": -0.16, "mean_absolute_difference_as_percent_of_the_mean_size": 3.2, "mean_absolute_difference_in_changes_between_members_as_percent_of_their_mean_size": 6.7}}}, {"quantity": "the threshold at 0 K of dissociative ionisation, in eV", "methods_and_checks": ["A threshold is the least energy that an electron has to bring for the parts at rest, with no barrier or resonance calculated, and a negative one means that the step gives out energy. Single points in PySCF, in a triple-zeta basis with diffuse functions (quadruple zeta for CCSD(T)), on ωB97X-D3(BJ) structures, with a shared spin–orbit shift and, unless the value is vertical, zero-point energy. A member may never have been made. Each ion has the lowest form that any start reached. Other isomers weren't searched for, and may lie lower. The check that follows covers only the members that are marked as within it. On 16 measured thresholds of dissociative ionisation (of halomethanes, three hydrides and three carbonyls), ωB97M-V is off by a mean of 0.25 eV (2.1%), which passes the limit of 3% that was set beforehand, as do its trends."], "members": [{"member": "e⁻ + BCl2(NH2) → BCl2⁺ + NH2 + 2 e⁻", "ωB97M-V": 13.07, "PBE0-D3(BJ)": 13.09, "r²SCAN-D4": 12.93, "B2GP-PLYP-D3(BJ)": 13.02, "CCSD(T)": 13.09}, {"member": "e⁻ + BCl(NH2)2 → BCl(NH2)⁺ + NH2 + 2 e⁻", "ωB97M-V": 12.27, "PBE0-D3(BJ)": 12.29, "r²SCAN-D4": 12.15, "B2GP-PLYP-D3(BJ)": 12.25, "CCSD(T)": 12.33}, {"member": "e⁻ + B(NH2)3 → B(NH2)2⁺ + NH2 + 2 e⁻", "ωB97M-V": 11.07, "PBE0-D3(BJ)": 11.08, "r²SCAN-D4": 10.96, "B2GP-PLYP-D3(BJ)": 11.06, "CCSD(T)": 11.16}], "agreement": {"margin": 0.05, "all methods": {"on_each_member's_sign": {"agree": 3, "disagree": 0}, "on_each_pair's_order": {"agree": 3, "disagree": 0}}, "PBE0-D3(BJ) against ωB97M-V": {"on_each_member's_sign": {"agree": 3, "disagree": 0}, "on_each_pair's_order": {"agree": 3, "disagree": 0}, "mean_difference": 0.0167, "mean_absolute_difference_as_percent_of_the_mean_size": 0.1, "mean_absolute_difference_in_changes_between_members_as_percent_of_their_mean_size": 0.5}, "r²SCAN-D4 against ωB97M-V": {"on_each_member's_sign": {"agree": 3, "disagree": 0}, "on_each_pair's_order": {"agree": 3, "disagree": 0}, "mean_difference": -0.123, "mean_absolute_difference_as_percent_of_the_mean_size": 1.0, "mean_absolute_difference_in_changes_between_members_as_percent_of_their_mean_size": 1.5}, "B2GP-PLYP-D3(BJ) against ωB97M-V": {"on_each_member's_sign": {"agree": 3, "disagree": 0}, "on_each_pair's_order": {"agree": 3, "disagree": 0}, "mean_difference": -0.0267, "mean_absolute_difference_as_percent_of_the_mean_size": 0.2, "mean_absolute_difference_in_changes_between_members_as_percent_of_their_mean_size": 2.0}, "CCSD(T) against ωB97M-V": {"on_each_member's_sign": {"agree": 3, "disagree": 0}, "on_each_pair's_order": {"agree": 3, "disagree": 0}, "mean_difference": 0.0567, "mean_absolute_difference_as_percent_of_the_mean_size": 0.5, "mean_absolute_difference_in_changes_between_members_as_percent_of_their_mean_size": 3.5}}}, {"quantity": "the threshold at 0 K of dissociative attachment, with the electron on what remains, in eV", "methods_and_checks": ["A threshold is the least energy that an electron has to bring for the parts at rest, with no barrier or resonance calculated, and a negative one means that the step gives out energy. Single points in PySCF, in a triple-zeta basis with diffuse functions (quadruple zeta for CCSD(T)), on ωB97X-D3(BJ) structures, with a shared spin–orbit shift and, unless the value is vertical, zero-point energy. A member may never have been made. Each ion has the lowest form that any start reached. Other isomers weren't searched for, and may lie lower. Thresholds of attachment aren't checked against measurements."], "members": [{"member": "e⁻ + BCl2(NH2) → BCl2⁻ + NH2", "ωB97M-V": 4.44, "PBE0-D3(BJ)": 4.48, "r²SCAN-D4": 4.36, "B2GP-PLYP-D3(BJ)": 4.5, "CCSD(T)": 4.32}, {"member": "e⁻ + BCl(NH2)2 → BCl(NH2)⁻ + NH2", "ωB97M-V": 4.83, "PBE0-D3(BJ)": 4.87, "r²SCAN-D4": 4.74, "B2GP-PLYP-D3(BJ)": 4.87, "CCSD(T)": 4.74}, {"member": "e⁻ + B(NH2)3 → B(NH2)2⁻ + NH2", "ωB97M-V": 5.37, "PBE0-D3(BJ)": 5.29, "r²SCAN-D4": 5.14, "B2GP-PLYP-D3(BJ)": 5.31, "CCSD(T)": 5.17}], "agreement": {"margin": 0.05, "all methods": {"on_each_member's_sign": {"agree": 3, "disagree": 0}, "on_each_pair's_order": {"agree": 3, "disagree": 0}}, "PBE0-D3(BJ) against ωB97M-V": {"on_each_member's_sign": {"agree": 3, "disagree": 0}, "on_each_pair's_order": {"agree": 3, "disagree": 0}, "mean_difference": 0.0, "mean_absolute_difference_as_percent_of_the_mean_size": 1.1, "mean_absolute_difference_in_changes_between_members_as_percent_of_their_mean_size": 12.9}, "r²SCAN-D4 against ωB97M-V": {"on_each_member's_sign": {"agree": 3, "disagree": 0}, "on_each_pair's_order": {"agree": 3, "disagree": 0}, "mean_difference": -0.133, "mean_absolute_difference_as_percent_of_the_mean_size": 2.7, "mean_absolute_difference_in_changes_between_members_as_percent_of_their_mean_size": 16.1}, "B2GP-PLYP-D3(BJ) against ωB97M-V": {"on_each_member's_sign": {"agree": 3, "disagree": 0}, "on_each_pair's_order": {"agree": 3, "disagree": 0}, "mean_difference": 0.0133, "mean_absolute_difference_as_percent_of_the_mean_size": 1.1, "mean_absolute_difference_in_changes_between_members_as_percent_of_their_mean_size": 12.9}, "CCSD(T) against ωB97M-V": {"on_each_member's_sign": {"agree": 3, "disagree": 0}, "on_each_pair's_order": {"agree": 3, "disagree": 0}, "mean_difference": -0.137, "mean_absolute_difference_as_percent_of_the_mean_size": 2.8, "mean_absolute_difference_in_changes_between_members_as_percent_of_their_mean_size": 11.8}}}]}